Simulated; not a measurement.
{"formula": "LaCoN3", "space_group": "Cmmm", "property": "band gap", "method": {"name": "HSE06, without phonons or spin–orbit coupling", "program": "dft", "known_error": "In our tests HSE06 left no gap in two magnets that are measured to have one of about 1 eV or more."}, "notes": ["The calculation keeps the crystal's symmetry, so it could miss a gap that needs orbitals or charges to order, or atoms to pair.", "The remaining notes are on the crystal's structure and ground state.", "r²SCAN can give a metal moments that are too large, or that the real one lacks, and can choose the wrong order.", "r²SCAN puts the magnetic metals Cr, Fe and Co too low in energy beside many of their compounds, so this crystal's energy above the hull may be too high."], "caution": "Some of these results are doubtful; see the notes after them.", "values": {"band_gap_eV": 0.0, "sizes_of_the_largest_moments_within_atomic_spheres_μB": {"Co": 1.68}}, "structure": {"cell": {"a": 5.486, "b": 13.352, "c": 3.526}, "sites": [["La", "4i", 0, 0.1582, 0], ["Co", "4j", 0, 0.3525, 0.5], ["N", "4f", 0.25, 0.25, 0.5], ["N", "8q", 0.2241, 0.4543, 0.5]], "relaxed_in": "r²SCAN", "starting_structure": "a calculated one from the Alexandria database"}, "ground_state": {"method": "r²SCAN", "program": "dft", "energy_above_hull_meV_per_atom": 63, "band_gap_eV": 0.0, "magnetic_order": "antiferromagnetic"}, "notes_on_the_results": {"notes": ["HSE06's state is the lower of two that were found with the d or f orbitals filled differently, by 2 meV per atom.", "The moments change markedly in HSE06: one on Co is 1.68 μB, against 0.79 μB in r²SCAN.", "The remaining notes are on the crystal's structure and ground state.", "Another structure of this formula, one from the Materials Project in space group C2/m, lies 27 meV per atom below the crystal.", "The ground state's bands, in r²SCAN, touch or overlap only slightly, and that functional can close a real gap."]}, "run_times": {"this_property": ["HSE06 single point with band energies (20 atoms, 75 k-points, bands at 12 k-points, spin-polarised): 2.9 min on 16 vCPUs (Intel Xeon).", "HSE06 single point with band energies (20 atoms, 75 k-points, bands at 12 k-points, spin-polarised): 90 s on 32 vCPUs (Intel Xeon).", "PBEsol+U single point, 3 runs (20 atoms, 12 k-points, spin-polarised): 9 to 14 s each on 4 vCPUs (Intel Xeon), summing to 35 s.", "PBEsol+U search for the lowest filling of the orbitals (20 atoms, 12 k-points, spin-polarised, light settings): 53 s on 4 vCPUs (Intel Xeon).", "Together these used 1.7 vCPU-hours."]}}